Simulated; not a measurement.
{"formula": "Na2MnSnI6", "space_group": "R3", "property": "magnetic ground state among collinear orders", "method": {"name": "r²SCAN+U+rVV10 (U = 1.7 eV on Mn)", "program": "dft", "known_error": "On oxides and halides with a U in our tests, it told rightly whether a magnet has a net moment or is an antiferromagnet in 158 of 184, missed measured ordered moments by 0.3 μB on average, and gave an order to 10 of 11 that really have none. Its competing phases and elements may have used any of our builds. Put on one zero, their energies agreed within 0.13 meV per atom in nine of ten, but about one magnetic run in fifty ended in another state."}, "notes": ["The moments are spins alone, and a site's is that within a sphere whose radius is about 0.4 of its atom's shortest bond.", "The values with spin–orbit coupling rest on a further run, with no atom moved and the spins started along c. All the others leave it out.", "In our tests on five chlorides and bromides, the gap in r²SCAN with a U was up to 1.5 eV too narrow.", "With spin–orbit coupling a gap in r²SCAN+U+rVV10 is usually too narrow, so it needn't be nearer the real one than the gap without."], "caution": "Some of these results are doubtful; see the notes after them.", "values": {"magnetic_order": "antiferromagnetic", "kind_of_order_is_decided_in_this_method": true, "net_moment_μB_per_formula_unit": 0.0, "site_moments_μB": {"Mn": [4.62, -4.62]}, "with_spin_orbit": {"sizes_of_spin_moments_μB": {"Mn": 4.62}}, "without_it_on_the_same_k_points": {"sizes_of_spin_moments_μB": {"Mn": 4.62}}, "list_of_orders": [{"order": "the ground state's order (spins opposed in 2/3 of the Mn–Mn pairs at 7.74 Å and 1/3 at 8.32 Å)", "energy_meV_per_magnetic_atom": -4.1}, {"order": "spins opposed in none of the Mn–Mn pairs at 7.74 Å and all at 8.32 Å", "energy_meV_per_magnetic_atom": -3.8}, {"order": "spins opposed in 2/3 of the Mn–Mn pairs at 7.74 Å and 2/3 at 8.32 Å", "energy_meV_per_magnetic_atom": -0.7}, {"order": "parallel spins", "energy_meV_per_magnetic_atom": 0}]}, "structure": {"cell": {"a": 7.74, "c": 21.05}, "sites": [["Na", "3a", 0, 0, 0], ["Na", "3a", 0, 0, 0.4942], ["Mn", "3a", 0, 0, 0.6846], ["Sn", "3a", 0, 0, 0.1866], ["I", "9b", 0.0094, 0.3615, 0.4252], ["I", "9b", 0.0341, 0.6764, 0.2648]], "relaxed_in": "r²SCAN+U+rVV10 (U = 1.7 eV on Mn)", "starting_structure": "a calculated one from the Alexandria database"}, "ground_state": {"method": "r²SCAN+U+rVV10", "program": "dft", "energy_above_hull_meV_per_atom": 46}, "notes_on_the_results": {"notes": ["By their coarse meshes of k-points, the list's energies can be several meV off.", "Spins are opposed in 2/3 of the Mn–Mn pairs at 7.74 Å and in 1/3 at 8.32 Å. The spins form alternating (101) layers, 6.4 Å apart. With its spins parallel, the net moment is 5.00 μB per formula unit, which counts the spin outside the spheres too.", "This is the lowest state found from four collinear starts. The list's distances and energies, per Mn, are from rougher runs with fewer k-points, on the structure relaxed from parallel spins. With the full k-points, and relaxed only where that promised a gain, this state lies 1.9 meV per Mn below parallel spins. Relaxing this order promised next to no gain, so its structure is the one to which the parallel start relaxed.", "The ground state's band edges weren't searched for again with spin–orbit coupling, so its gap with that may be too wide."]}}